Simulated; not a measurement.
{"formula": "Ti2CoIrSb2", "space_group": "Pm", "property": "electric field gradients and quadrupole couplings", "method": {"name": "r²SCAN", "program": "dft", "known_error": "These runs use's own PAW data, which differ from the ground state's."}, "notes": ["The gradients are for atoms at rest. Vzz is the tensor's principal value of largest size. A coupling is the size of eQVzz/h, for the isotope's tabulated quadrupole moment Q (Stone, IAEA, INDC(NDS)-0833, 2021). A site's number counts its element's sites in the structure's order.", "Spin–orbit coupling is left out, which can move the gradients at and beside Ir and Sb. In our tests it moved some heavy elements' by next to nothing, and Bi's in Bi₂Se₃ by over half.", "The remaining notes are on the crystal's structure and ground state.", "r²SCAN puts the magnetic metals Cr, Fe and Co too low in energy beside many of their compounds, so one that has been made can seem unstable, most of all where that element is among its competing phases.", "With spin–orbit coupling a gap in r²SCAN is usually too narrow, so it needn't be nearer the real one than the gap without."], "caution": "Some of these results are doubtful; see the notes after them.", "structure": {"cell": {"a": 7.362, "b": 4.239, "c": 14.079, "beta": 99.83}, "sites": [["Ti", "1a", 0, 0, 0], ["Ti", "1a", 0.2434, 0, 0.7494], ["Ti", "1a", 0.4914, 0, 0.4901], ["Ti", "1a", 0.752, 0, 0.2499], ["Ti", "1b", 0.2427, 0.5, 0.2498], ["Ti", "1b", 0.4898, 0.5, 0.9979], ["Ti", "1b", 0.7448, 0.5, 0.7473], ["Ti", "1b", 0.9942, 0.5, 0.4899], ["Co", "1a", 0.0596, 0, 0.1874], ["Co", "1a", 0.3051, 0, 0.9364], ["Co", "1a", 0.8085, 0, 0.4307], ["Co", "1b", 0.3053, 0.5, 0.43], ["Ir", "1a", 0.5551, 0, 0.6821], ["Ir", "1b", 0.0566, 0.5, 0.6831], ["Ir", "1b", 0.5583, 0.5, 0.1859], ["Ir", "1b", 0.8083, 0.5, 0.9368], ["Sb", "1a", 0.1207, 0, 0.3709], ["Sb", "1a", 0.359, 0, 0.1204], ["Sb", "1a", 0.6081, 0, 0.8741], ["Sb", "1a", 0.8662, 0, 0.6122], ["Sb", "1b", 0.1301, 0.5, 0.8758], ["Sb", "1b", 0.3655, 0.5, 0.612], ["Sb", "1b", 0.6223, 0.5, 0.3766], ["Sb", "1b", 0.8832, 0.5, 0.128]], "relaxed_in": "r²SCAN", "starting_structure": "a calculated one from the Open Quantum Materials Database"}, "values": {"sites": {"Ti1": {"Vzz_1e21_V_per_m2": 1.15, "asymmetry": 0.5, "isotope": "49Ti", "quadrupole_coupling_size_MHz": 6.86, "highest_NQR_line_MHz": 1.43}, "Ti2": {"Vzz_1e21_V_per_m2": 1.07, "asymmetry": 0.01, "isotope": "49Ti", "quadrupole_coupling_size_MHz": 6.41, "highest_NQR_line_MHz": 1.37}, "Ti3": {"Vzz_1e21_V_per_m2": -0.91, "asymmetry": 0.38, "isotope": "49Ti", "quadrupole_coupling_size_MHz": 5.46, "highest_NQR_line_MHz": 1.15}, "Ti4": {"Vzz_1e21_V_per_m2": -0.83, "asymmetry": 0.81, "isotope": "49Ti", "quadrupole_coupling_size_MHz": 4.98, "highest_NQR_line_MHz": 0.991}, "Ti5": {"Vzz_1e21_V_per_m2": -0.92, "asymmetry": 0.37, "isotope": "49Ti", "quadrupole_coupling_size_MHz": 5.47, "highest_NQR_line_MHz": 1.16}, "Ti6": {"Vzz_1e21_V_per_m2": -1.03, "asymmetry": 0.94, "isotope": "49Ti", "quadrupole_coupling_size_MHz": 6.16, "highest_NQR_line_MHz": 1.19}, "Ti7": {"Vzz_1e21_V_per_m2": 0.13, "asymmetry": 0.8, "isotope": "49Ti", "quadrupole_coupling_size_MHz": 0.776, "highest_NQR_line_MHz": 0.155}, "Ti8": {"Vzz_1e21_V_per_m2": -0.71, "asymmetry": 0.25, "isotope": "49Ti", "quadrupole_coupling_size_MHz": 4.24, "highest_NQR_line_MHz": 0.904}, "Co1": {"Vzz_1e21_V_per_m2": -0.35, "asymmetry": 0.84, "isotope": "59Co", "quadrupole_coupling_size_MHz": 3.52, "highest_NQR_line_MHz": 0.698}, "Co2": {"Vzz_1e21_V_per_m2": -0.34, "asymmetry": 0.07, "isotope": "59Co", "quadrupole_coupling_size_MHz": 3.43, "highest_NQR_line_MHz": 0.734}, "Co3": {"Vzz_1e21_V_per_m2": -1.3, "asymmetry": 0.07, "isotope": "59Co", "quadrupole_coupling_size_MHz": 13.3, "highest_NQR_line_MHz": 2.84}, "Co4": {"Vzz_1e21_V_per_m2": -0.99, "asymmetry": 0.05, "isotope": "59Co", "quadrupole_coupling_size_MHz": 10.0, "highest_NQR_line_MHz": 2.14}, "Ir1": {"Vzz_1e21_V_per_m2": 1.85, "asymmetry": 0.27, "Vzz_axis": "along c (along its bonds to Sb and Ti)", "isotope": "191Ir", "quadrupole_coupling_size_MHz": 36.6, "highest_NQR_line_MHz": 18.5}, "Ir2": {"Vzz_1e21_V_per_m2": 2.55, "asymmetry": 0.05, "Vzz_axis": "along its bonds to Sb and Ti", "isotope": "191Ir", "quadrupole_coupling_size_MHz": 50.4, "highest_NQR_line_MHz": 25.2}, "Ir3": {"Vzz_1e21_V_per_m2": -0.55, "asymmetry": 0.48, "Vzz_axis": "at 33° to its shortest bond (to Ti)", "isotope": "191Ir", "quadrupole_coupling_size_MHz": 10.9, "highest_NQR_line_MHz": 5.65}, "Ir4": {"Vzz_1e21_V_per_m2": 0.83, "asymmetry": 0.08, "Vzz_axis": "at 80° to its shortest bond (to Ti)", "isotope": "191Ir", "quadrupole_coupling_size_MHz": 16.4, "highest_NQR_line_MHz": 8.22}, "Sb1": {"Vzz_1e21_V_per_m2": -1.97, "asymmetry": 0.15, "isotope": "121Sb", "quadrupole_coupling_size_MHz": 25.9, "highest_NQR_line_MHz": 7.74}, "Sb2": {"Vzz_1e21_V_per_m2": 3.12, "asymmetry": 0.88, "isotope": "121Sb", "quadrupole_coupling_size_MHz": 41.0, "highest_NQR_line_MHz": 11.1}, "Sb3": {"Vzz_1e21_V_per_m2": -3.26, "asymmetry": 0.38, "isotope": "121Sb", "quadrupole_coupling_size_MHz": 42.8, "highest_NQR_line_MHz": 12.5}, "Sb4": {"Vzz_1e21_V_per_m2": -2.97, "asymmetry": 0.06, "isotope": "121Sb", "quadrupole_coupling_size_MHz": 39.0, "highest_NQR_line_MHz": 11.7}, "Sb5": {"Vzz_1e21_V_per_m2": 3.72, "asymmetry": 0.91, "isotope": "121Sb", "quadrupole_coupling_size_MHz": 48.9, "highest_NQR_line_MHz": 13.1}, "Sb6": {"Vzz_1e21_V_per_m2": -1.76, "asymmetry": 0.19, "isotope": "121Sb", "quadrupole_coupling_size_MHz": 23.1, "highest_NQR_line_MHz": 6.87}, "Sb7": {"Vzz_1e21_V_per_m2": 1.21, "asymmetry": 0.74, "isotope": "121Sb", "quadrupole_coupling_size_MHz": 15.9, "highest_NQR_line_MHz": 4.4}, "Sb8": {"Vzz_1e21_V_per_m2": -3.18, "asymmetry": 0.75, "isotope": "121Sb", "quadrupole_coupling_size_MHz": 41.7, "highest_NQR_line_MHz": 11.5}}}, "ground_state": {"method": "r²SCAN", "program": "dft", "energy_above_hull_meV_per_atom": 19, "magnetic_order": "none"}, "notes_on_the_results": {"notes": ["By Löwdin's projections in the DFT code, Ir1's d orbitals hold 8.17 electrons, and dxy + dx²−y² − (dxz + dyz)/2 − dz² is +0.03, with z along the axis of Vzz; Ir2's d orbitals hold 8.17 electrons, and dxy + dx²−y² − (dxz + dyz)/2 − dz² is +0.02, with z along the axis of Vzz; Ir4's d orbitals hold 8.17 electrons, and dxy + dx²−y² − (dxz + dyz)/2 − dz² is −0.01, with z along the axis of Vzz. These counts move charge from anions to cations, so they compare only between sites with like neighbours, and to about 0.03 electron. A positive imbalance makes Vzz more positive, but uneven p orbitals, which aren't counted, often outweigh it.", "The gradient at Ir1, Ir2, Ir3 and Ir4 is less sure than the known error says.", "Where the asymmetry is near 1, Vzz's sign and axis say little.", "The remaining notes are on the crystal's structure and ground state.", "The ground state's band edges weren't searched for again with spin–orbit coupling, so its gap with that may be too wide.", "Without spin–orbit coupling, a narrow gap in r²SCAN of a compound of Sb, Te, Hg or Tl can be too wide as well as too narrow."]}, "run_times": {"this_property": ["r²SCAN single point with electric field gradients (24 atoms, 100 k-points): 3.7 min on 4 vCPUs (Intel Xeon).", "r²SCAN single point (24 atoms, 100 k-points): 68 s on 16 vCPUs (AMD EPYC).", "Together these used 33 vCPU-minutes."]}}